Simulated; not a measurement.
{"material": "amorphous SiO₂/largely crystalline HfO₂ with an oxide layer of 50% In and 50% Na", "family": "dipole layers between amorphous silica and largely crystalline hafnia", "design": {"dopant": "Na", "codopant": "In", "share": 50}, "added_cations_1e14_per_cm2": {"In": 3.63, "Na": 3.63}, "method": "Learned potentials made this structure. NEP89 quenched the two films, and PET-MAD relaxed them, and then, with every mass set to 25 u, melted the middle of the stack at 5000 K, held it at 3200 K for 4.5 ps, cooled it to 1400 K in 9 ps and then to 100 K, and relaxed it. r²SCAN at 500 eV (PAW, Γ point, dipole correction) then relaxed it for up to 12 steps, towards 0.12 eV/Å. Atoms tagged 0 stayed where the potentials put them, and those tagged 2 moved as one body. The undoped stacks' and crystalline oxides' values were calculated beforehand in the DFT code, with the same PAW files. A threshold shift is the vacuum step of a blank, which is the same stack with a layer of HfO₂, less this stack's.", "check_against_measurements": "This method missed its check: for six elements, differences between mean shifts were 0.32 V off, where 0.25 was allowed and predicting no change gives 0.44. That supports a large change's direction, and not its size. The other quantities are unchecked. No measured shift was compared for In. No measured shift was compared for Na.", "limits": "There is no silicon channel, gate metal or fixed charge, and the layer was put at the interface by hand. The potentials have no explicit long-range electrostatics. PET-MAD's energies favour large dipoles more than r²SCAN's do, so it probably exaggerates differences between layers. The slab's free faces can set its gap. The melt's height is fixed by an assumed volume for each oxide, which the added thickness mostly repeats.", "note": "This is one small glass. Its step scatters from glass to glass by 0.6 to 1.2 V, depending on the layer, so only the mean of many is a prediction. A state's shares are as the DFT code divides it among the atoms, and another division would give other shares.", "zero_of_the_shifts": "The blank only adds HfO₂ to HfO₂, which should shift nothing, yet its vacuum step lies 0.26 ± 0.05 V from that of the stack with no layer, for an unknown cause. So the zero of these shifts is unsure by about that much, and those from the blank were mostly more negative than the measured ones.", "threshold_shift_of_all_cells_V": {"mean": -0.918, "standard_error": 0.085, "cells": 128, "mean_from_the_stack_with_no_layer": -0.653}, "r2SCAN": {"vacuum_step_hafnia_less_silica_eV": -1.421, "slab_gap_eV": 3.143, "highest_filled_state_shares": {"O": 0.95, "Si": 0.02, "Hf": 0.0, "Na": 0.02, "In": 0.01}, "lowest_empty_state_shares": {"O": 0.5, "Si": 0.05, "Hf": 0.0, "Na": 0.02, "In": 0.43}, "threshold_shift_V": -0.259, "largest_force_left_eV_per_angstrom": 0.046, "dopants": {"In": {"effective_coordination_number": 3.83, "oxygen_bond_angstrom": 2.048, "share_of_its_oxygens_on_Si": 0.8, "share_of_its_oxygens_on_Hf": 0.33}, "Na": {"effective_coordination_number": 4.32, "oxygen_bond_angstrom": 2.411, "share_of_its_oxygens_on_Si": 0.69, "share_of_its_oxygens_on_Hf": 0.44}}, "Si_O_Si_bridges": 39, "oxygens_on_one_Si": 18, "O_O_bonds": 0}, "structure_from_the_learned_potentials": {"cell_angstrom": [10.5, 10.5, 29.0], "elements": "O O Si O O Si O Si Si O O O Si O O O O O O O O O O Si O O O O O Si Si O Si Si O O O O Si O O O O Si Si O Si Si Si O O Si Si O Si O O O Si O O O Si O Si O O Si O O O Si O O Hf O O O Hf O Hf O O O O O O Hf O O Hf O O O O O Hf O Hf O Hf O Hf O Hf Hf O Hf Hf Hf O Hf O O Hf O O Hf O Hf O Hf O O O O O O O O Hf Hf O Hf O O O O Hf O Hf O O O O O Na Na O O Na Na In O O In In In O O", "tags": "1011100100000111101111000110011001011110001000101000001011010010000110101212212112111221121111211222112222122221212121221122122111121112222112121111111111111111", "positions_angstrom": [[5.755, 1.5, 13.869], [4.267, 9.809, 8.916], [2.323, 2.718, 10.546], [0.206, 2.736, 13.332], [0.763, 2.477, 10.948], [1.011, 0.326, 6.868], [6.202, 9.382, 6.995], [7.872, 10.2, 16.393], [4.406, 6.244, 7.337], [1.91, 1.123, 5.767], [3.037, 5.492, 7.728], [6.726, 3.792, 5.307], [10.164, 8.204, 6.756], [4.272, 8.052, 11.4], [7.789, 8.807, 15.654], [2.961, 2.502, 17.551], [9.028, 3.786, 11.334], [7.624, 4.59, 7.726], [2.19, 9.414, 10.599], [7.961, 2.885, 14.21], [1.696, 7.454, 12.258], [2.94, 1.332, 9.983], [8.337, 10.475, 7.986], [10.288, 6.881, 9.297], [7.386, 8.302, 9.034], [2.188, 3.927, 9.495], [9.244, 0.562, 16.098], [5.408, 3.419, 7.589], [9.9, 5.67, 8.291], [2.756, 2.039, 15.96], [5.62, 1.743, 15.496], [10.489, 1.35, 7.574], [3.357, 1.663, 6.294], [2.828, 8.622, 11.913], [8.288, 2.269, 6.654], [0.72, 4.991, 12.065], [4.001, 7.712, 16.096], [3.706, 6.101, 13.94], [6.761, 2.633, 13.142], [9.252, 4.658, 5.804], [2.946, 2.609, 7.574], [0.332, 9.541, 6.142], [9.739, 6.948, 10.852], [2.288, 4.052, 7.903], [7.985, 3.82, 6.335], [8.599, 2.178, 9.29], [7.909, 2.923, 10.555], [4.647, 9.438, 7.374], [2.785, 10.332, 9.437], [0.233, 6.815, 6.12], [1.908, 10.267, 8.092], [6.268, 4.406, 8.578], [8.918, 1.454, 7.892], [4.84, 5.424, 5.971], [4.337, 6.257, 15.413], [10.433, 8.205, 8.37], [1.396, 1.224, 15.694], [6.66, 3.852, 10.024], [7.622, 9.087, 7.649], [1.313, 6.494, 9.834], [4.16, 0.255, 6.521], [5.475, 5.844, 8.546], [0.007, 3.52, 11.961], [4.175, 7.852, 7.127], [10.364, 5.351, 6.759], [8.543, 8.26, 6.596], [1.026, 4.237, 6.902], [0.799, 6.455, 11.381], [4.18, 1.044, 16.03], [4.233, 2.712, 5.377], [7.245, 1.972, 11.71], [5.255, 3.833, 5.992], [5.588, 9.499, 18.071], [6.71, 0.757, 23.632], [6.83, 2.664, 19.652], [6.713, 4.256, 23.642], [1.459, 0.755, 23.633], [0.334, 4.158, 20.064], [2.754, 9.497, 23.264], [8.15, 10.005, 18.032], [6.888, 5.953, 19.45], [9.48, 2.504, 21.873], [8.433, 2.104, 18.665], [2.951, 0.929, 19.732], [9.245, 3.685, 16.32], [9.152, 7.756, 23.685], [6.758, 6.003, 21.681], [4.34, 4.244, 18.038], [5.522, 4.286, 19.994], [6.755, 9.506, 21.675], [1.322, 6.03, 19.553], [0.349, 0.725, 19.988], [5.268, 6.082, 18.173], [2.72, 7.468, 19.176], [6.759, 2.513, 21.679], [7.699, 5.191, 17.589], [9.435, 4.132, 18.305], [1.507, 6.001, 21.681], [2.757, 2.5, 23.266], [6.711, 7.758, 23.634], [6.923, 9.248, 19.581], [8.095, 4.343, 19.89], [8.006, 9.503, 23.259], [4.227, 9.499, 21.873], [0.093, 0.754, 22.159], [8.007, 2.502, 23.263], [3.088, 9.636, 17.964], [8.007, 6.003, 23.266], [2.756, 5.998, 23.268], [0.092, 7.753, 22.16], [3.9, 7.75, 23.691], [4.383, 0.705, 18.356], [3.905, 4.249, 23.693], [0.394, 2.529, 18.028], [5.341, 7.751, 22.163], [0.403, 7.793, 20.092], [4.229, 6.001, 21.88], [9.901, 0.752, 18.139], [1.459, 7.75, 23.636], [0.096, 4.254, 22.163], [8.529, 5.885, 14.54], [1.646, 9.401, 19.471], [9.152, 0.751, 23.684], [9.478, 9.505, 21.867], [5.418, 2.492, 18.222], [3.9, 0.745, 23.686], [1.509, 2.51, 21.679], [0.414, 9.54, 17.965], [0.077, 5.78, 18.062], [5.819, 3.291, 15.857], [4.321, 7.911, 18.075], [5.346, 4.253, 22.167], [3.697, 5.122, 16.399], [1.737, 2.597, 19.51], [2.771, 4.415, 19.285], [4.232, 2.503, 21.879], [1.505, 9.501, 21.677], [9.155, 4.252, 23.686], [5.341, 0.751, 22.161], [5.51, 7.812, 20.023], [7.528, 4.578, 15.582], [1.462, 4.253, 23.641], [3.052, 2.959, 14.711], [9.48, 6.003, 21.877], [2.949, 9.609, 13.165], [7.999, 7.608, 19.345], [2.101, 1.281, 13.115], [2.387, 9.351, 15.458], [6.848, 8.512, 12.516], [3.183, 3.069, 11.83], [9.417, 7.681, 17.533], [5.161, 9.864, 13.27], [6.145, 8.194, 10.641], [5.981, 6.139, 15.286], [5.851, 0.718, 19.986], [9.967, 2.24, 15.092], [7.338, 7.429, 14.131], [3.922, 4.204, 13.311], [6.643, 0.716, 16.197], [5.947, 3.999, 12.982]]}, "structure_after_r2SCAN": {"cell_angstrom": [10.5, 10.5, 29.0], "elements": "O O Si O O Si O Si Si O O O Si O O O O O O O O O O Si O O O O O Si Si O Si Si O O O O Si O O O O Si Si O Si Si Si O O Si Si O Si O O O Si O O O Si O Si O O Si O O O Si O O Hf O O O Hf O Hf O O O O O O Hf O O Hf O O O O O Hf O Hf O Hf O Hf O Hf Hf O Hf Hf Hf O Hf O O Hf O O Hf O Hf O Hf O O O O O O O O Hf Hf O Hf O O O O Hf O Hf O O O O O Na Na O O Na Na In O O In In In O O", "tags": "1011100100000111101111000110011001011110001000101000001011010010000110101212212112111221121111211222112222122221212121221122122111121112222112121111111111111111", "positions_angstrom": [[5.718, 1.347, 13.81], [4.267, 9.809, 8.916], [2.311, 2.703, 10.538], [0.217, 2.725, 13.358], [0.759, 2.46, 10.961], [1.011, 0.326, 6.868], [6.202, 9.382, 6.995], [7.845, 10.005, 16.339], [4.406, 6.244, 7.337], [1.91, 1.123, 5.767], [3.037, 5.492, 7.728], [6.726, 3.792, 5.307], [10.164, 8.204, 6.756], [4.237, 7.96, 11.327], [7.762, 8.618, 15.586], [2.917, 2.299, 17.484], [9.007, 3.738, 11.376], [7.624, 4.59, 7.726], [2.186, 9.397, 10.59], [7.957, 2.65, 14.193], [1.665, 7.443, 12.253], [2.924, 1.321, 9.968], [8.337, 10.475, 7.986], [10.288, 6.881, 9.297], [7.386, 8.302, 9.034], [2.172, 3.915, 9.491], [9.222, 0.364, 16.054], [5.408, 3.419, 7.589], [9.9, 5.67, 8.291], [2.738, 1.838, 15.897], [5.583, 1.548, 15.446], [10.489, 1.35, 7.574], [3.357, 1.663, 6.294], [2.824, 8.571, 11.881], [8.288, 2.269, 6.654], [0.708, 4.969, 12.053], [3.965, 7.547, 16.076], [3.691, 5.98, 13.905], [6.75, 2.48, 13.123], [9.252, 4.658, 5.804], [2.946, 2.609, 7.574], [0.332, 9.541, 6.142], [9.731, 6.925, 10.845], [2.288, 4.052, 7.903], [7.985, 3.82, 6.335], [8.599, 2.178, 9.29], [7.898, 2.9, 10.557], [4.647, 9.438, 7.374], [2.783, 10.32, 9.434], [0.233, 6.815, 6.12], [1.908, 10.267, 8.092], [6.268, 4.406, 8.578], [8.918, 1.454, 7.892], [4.84, 5.424, 5.971], [4.305, 6.103, 15.387], [10.433, 8.205, 8.37], [1.383, 1.027, 15.598], [6.669, 3.862, 10.027], [7.622, 9.087, 7.649], [1.312, 6.488, 9.83], [4.16, 0.255, 6.521], [5.475, 5.844, 8.546], [0.002, 3.494, 11.983], [4.175, 7.852, 7.127], [10.364, 5.351, 6.759], [8.543, 8.26, 6.596], [1.026, 4.237, 6.902], [0.786, 6.431, 11.374], [4.15, 0.835, 15.977], [4.233, 2.712, 5.377], [7.212, 1.9, 11.655], [5.255, 3.833, 5.992], [5.545, 9.298, 18.024], [6.667, 0.543, 23.593], [6.779, 2.457, 19.616], [6.67, 4.042, 23.603], [1.415, 0.541, 23.594], [0.281, 3.936, 20.023], [2.711, 9.283, 23.225], [8.097, 9.806, 17.981], [6.834, 5.743, 19.404], [9.437, 2.291, 21.834], [8.392, 1.883, 18.66], [2.922, 0.772, 19.701], [9.188, 3.47, 16.296], [9.108, 7.543, 23.646], [6.715, 5.789, 21.641], [4.3, 4.044, 17.972], [5.467, 4.076, 19.95], [6.712, 9.292, 21.636], [1.272, 5.813, 19.512], [0.297, 0.498, 19.946], [5.208, 5.879, 18.14], [2.65, 7.246, 19.116], [6.716, 2.299, 21.639], [7.635, 4.965, 17.554], [9.384, 3.918, 18.272], [1.463, 5.787, 21.641], [2.714, 2.286, 23.227], [6.667, 7.544, 23.595], [6.866, 9.041, 19.536], [8.041, 4.136, 19.856], [7.963, 9.289, 23.22], [4.183, 9.285, 21.834], [0.049, 0.54, 22.12], [7.964, 2.289, 23.224], [3.044, 9.438, 17.967], [7.964, 5.79, 23.226], [2.712, 5.784, 23.229], [0.049, 7.54, 22.12], [3.857, 7.537, 23.652], [4.339, 0.505, 18.328], [3.862, 4.035, 23.653], [0.355, 2.306, 17.971], [5.298, 7.537, 22.124], [0.345, 7.574, 20.051], [4.186, 5.787, 21.841], [9.853, 0.544, 18.106], [1.415, 7.536, 23.596], [0.052, 4.04, 22.124], [8.504, 5.676, 14.52], [1.575, 9.172, 19.429], [9.108, 0.537, 23.645], [9.435, 9.291, 21.828], [5.38, 2.282, 18.175], [3.856, 0.532, 23.647], [1.466, 2.296, 21.64], [0.364, 9.326, 17.917], [0.028, 5.559, 18.025], [5.764, 3.094, 15.834], [4.272, 7.714, 18.051], [5.303, 4.039, 22.128], [3.651, 4.95, 16.346], [1.691, 2.401, 19.463], [2.719, 4.211, 19.214], [4.188, 2.289, 21.84], [1.462, 9.288, 21.638], [9.111, 4.038, 23.647], [5.297, 0.537, 22.122], [5.452, 7.618, 19.983], [7.489, 4.369, 15.536], [1.419, 4.039, 23.602], [3.064, 2.766, 14.663], [9.436, 5.79, 21.837], [2.992, 9.548, 13.134], [7.934, 7.403, 19.292], [2.086, 1.189, 13.056], [2.397, 9.192, 15.383], [6.84, 8.292, 12.476], [3.203, 3.041, 11.8], [9.384, 7.472, 17.497], [5.202, 9.678, 13.274], [6.122, 8.057, 10.6], [5.948, 5.964, 15.274], [5.799, 0.51, 19.951], [9.966, 2.052, 15.064], [7.308, 7.21, 14.098], [3.947, 4.071, 13.34], [6.614, 0.513, 16.12], [5.992, 3.89, 13.053]]}, "run_times": ["melt and quench of 2 cells with the learned potential PET-MAD, 64 runs (160 atoms): 1,886 to 6,805 s each on 4 vCPUs (AMD EPYC, Intel Xeon).", "r²SCAN relaxation, 128 runs (160 atoms): 115 to 591 s each on 16 vCPUs (AMD EPYC, Intel Xeon).", "HSE06 single point, 4 runs (160 atoms): 429 to 851 s each on 16 vCPUs (AMD EPYC, Intel Xeon)."]}